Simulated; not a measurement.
{"formula": "NaSn3P3", "space_group": "Pmc2_1", "property": "orbital make-up of the electronic states", "method": {"name": "r²SCAN+rVV10, with Löwdin's projections of the states", "program": "our DFT code", "known_error": "In our tests on 61 crystals, our DFT code and VASP agreed within 0.05 eV on a centre and 1 point on a share nine times in ten, but another choice of orbitals often changes a share by 10 to 60% of itself, and typically moves a centre by 0.1 eV, or by 0.3 for an early metal's d and 0.7 for a metal's p."}, "notes": ["Our DFT code projects the states on free atoms' orbitals, made orthogonal by Löwdin's method, and our own script averages over energy, so counts and shares are approximate.", "A shell's centre is the mean energy of the middle 80% of its filled states, over all its element's atoms, and its marks are the means around their 10% and 90% points. Its count includes its share of the bonds, so a formally empty shell has one too.", "Energies are from the valence-band top, and states are counted down to −17 eV. A shell may have gaps between its marks, so its centre is a mean and needn't be a level. Weight in a distant band can pull a mark far out, and the centre too.", "The shares of the highest filled and the lowest empty state are means over any states that are degenerate with them. Those within 0.3 eV can differ, since a flatter band nearby can outweigh that state.", "The rest of the states lies in shells that aren't named, such as most elements' outer s, or in no orbital, as between the atoms. Most metals' empty p shells aren't projected on, so their neighbours' counts and shares take in part of that weight.", "These states are calculated without spin–orbit coupling, which would split Sn 5p.", "The remaining notes are on the crystal's structure and ground state.", "The gap in r²SCAN+rVV10 is typically 20 to 30% too narrow, by our tests."], "values": {"filled_shells": {"Sn 5s": {"electrons_per_atom": 1.4, "centre_eV": -6.95, "lower_mark_eV": -11.5, "upper_mark_eV": -2.2}, "Sn 5p": {"electrons_per_atom": 2.3, "centre_eV": null, "lower_mark_eV": null, "upper_mark_eV": -0.7}, "P 3p": {"electrons_per_atom": 3.8, "centre_eV": -2.57, "lower_mark_eV": -6.2, "upper_mark_eV": -0.9}}, "shares_within_0.3_eV_of_the_valence_band_top_percent": {"P 3p": 46, "Sn 5p": 39, "Sn 5s": 10, "the rest": 5}, "shares_within_0.3_eV_of_the_conduction_band_bottom_percent": {"P 3p": 40, "Sn 5s": 25, "Sn 5p": 17, "the rest": 18}, "shares_of_the_highest_filled_state_percent": {"P 3p": 47, "Sn 5p": 38, "Sn 5s": 10, "the rest": 4}, "shares_of_the_lowest_empty_state_percent": {"P 3p": 49, "Sn 5s": 32, "Sn 5p": 3, "the rest": 15}}, "structure": {"cell": {"a": 3.887, "b": 8.624, "c": 10.995}, "sites": [["Na", "2a", 0, 0.1475, 0], ["Sn", "2a", 0, 0.1685, 0.2854], ["Sn", "2a", 0, 0.4962, 0.3596], ["Sn", "2b", 0.5, 0.2977, 0.5968], ["P", "2a", 0, 0.2495, 0.7381], ["P", "2b", 0.5, 0.0953, 0.4326], ["P", "2b", 0.5, 0.4328, 0.0055]], "relaxed_in": "r²SCAN+rVV10", "starting_structure": "a calculated one, made by putting other elements into a structure from the Materials Project or the Crystallography Open Database and relaxing it with the learned potential PET-OMat"}, "ground_state": {"method": "r²SCAN+rVV10", "program": "our DFT code", "energy_above_hull_meV_per_atom": 16, "magnetic_order": "none"}, "notes_on_the_results": {"notes": ["Part of Sn 5p lies far down, among the s bands, which pull its lower mark down to −10.3 eV, and can pull its centre too, which comes out at −3.54 eV, so neither is given as a value."]}, "run_times": {"this_property": ["Our DFT code, r²SCAN+rVV10 single point with density of states (14 atoms, 63 k-points, 490-point k-mesh for the density of states): 21 s on 16 vCPUs (AMD EPYC)."]}}